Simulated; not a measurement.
{"material": "amorphous Si₀.₉Ga₀.₁O₁.₄₂N₀.₃₅ on 4H-SiC", "family": "amorphous insulators on GaN and silicon carbide", "design": {"channel": "4H-SiC", "host": "Si", "guest": "Ga", "share": 0.1, "nitrogen": 0.2}, "what": "band alignment of amorphous Si₀.₉Ga₀.₁O₁.₄₂N₀.₃₅ on 4H-SiC(0001)", "method": "The line-up is the mean of 10 stacks in r²SCAN, and the insulator's edges are the median of 5 vibrating cells in dielectric-dependent PBE0. All were quenched with the learned potential PET-MAD. The channel's edges are HSE06's, with spin–orbit coupling. The code is our DFT code, but for the channel's lattice and spin–orbit shift and the permittivity, which are VASP's. The interfaces are abrupt, with no interlayer. A stack has a gap if r²SCAN gives it over 0.3 eV at its one k-point. The others are averaged in, and the barriers are unsound if they are the majority. The optical permittivity is from r²SCAN in VASP.", "check_against_measurements": {"summary": "Barriers for holes were compared with 18 photoemission values from three groups, mostly of simple oxides on GaN. A change of insulator within one group's values was 0.63 eV off, against 1.03 eV for predicting no change, but among the metal oxides alone it was hardly better than predicting no change. Barriers for electrons failed the same check (1.6 eV off, no better than no change), and oxynitrides, the interface's own dipole and the other properties are unchecked.", "properties": {"barrier for holes": {"bar": "missed, with an error in a change of 0.63 eV, where 0.5 was allowed and predicting no change gives 1.03", "least_change_taken_as_resolved": "0.65 eV"}}, "failed": {"barrier for electrons": "an error in a change of 1.63 eV, against a bar of 0.50 and 1.60 for predicting no change"}}, "known_limit": "Against 12 measured cases on GaN and SiC, ten of this method's conduction edges were within about 0.8 eV, as often high as low. MgO's was about 3 eV too low, and that of an oxide of Al and Ti 1.5 eV too high. So a change in the barrier for electrons between insulators was no better than predicting none.", "caveats": ["By our own rule, a cell is partly crystallised if its cations' strongest Bragg peak is over half a perfect crystal's. Glassy ones have 0.15 to 0.4 of it, and some lie between.", "The hybrid's gaps of these glasses can miss those of real films by about 2 eV either way. Silica's is 9.9 eV against a measured 8.9 (Afanas'ev and Stesmans, 2000), and MgO's barriers on GaN are 2.3 eV for holes and 0.1 for electrons, against a measured 1.2 and 2.8 (Supardan and colleagues, 2019)."], "against_photoemission": "This very pair wasn't compared. In the check's SiO₂ on 4H-SiC, the insulator's conduction edge over the channel's valence edge is 0.13 eV above one group's measured value, and the barrier for holes is 0.88 eV above one group's measured value. Nitrogen moves the valence edge, and this design may miss by another amount.", "percent_of_stacks_with_a_gap": 80.0, "channel_gap_ev": 3.137, "values": {"electron_barrier_ev": 2.597, "hole_barrier_ev": 1.653, "insulator_gap_ev": 7.388, "density_g_cm3": 2.592, "optical_permittivity": 2.548}, "standard_errors_of_sampling": {"electron_barrier_ev": 0.31, "hole_barrier_ev": 0.277, "insulator_gap_ev": 0.268, "density_g_cm3": 0.057, "optical_permittivity": 0.039}, "partly_crystallised_but_counted_with_the_rest": {"stacks": "0 of 10", "cells_of_the_glass": "0 of 5"}, "definitions": "The barrier for holes is the channel's valence edge less the insulator's, and that for electrons is the insulator's conduction edge less the channel's. By our own rule, the glass's valence edge passes over one filled level for every 20 anions, which in oxides usually puts it 0.2 to 0.7 eV under the highest, and with nitrogen can put it further. Its conduction edge passes over up to as many empty levels that are spread over fewer than ten atoms.", "run_times": ["r²SCAN and HSE06 on the channel's crystal in our DFT code (8 atoms): 8 s on 16 vCPUs (Intel Xeon).", "melt, quench and vibrations of the glass with PET-MAD, 6 runs (119 atoms): 2,761 to 3,071 s each on 4 vCPUs (AMD EPYC).", "r²SCAN relaxation of the glass in our DFT code, 5 runs (119 atoms): 201 to 391 s each on 16 vCPUs (Intel Xeon).", "levels of the glass in our DFT code, once with HSE06 and twice with dielectric-dependent PBE0, 5 runs (119 atoms): 186 to 902 s each on 16 vCPUs (AMD EPYC, Intel Xeon).", "r²SCAN relaxation of the glass in our DFT code, with no result: 1,004 s on 16 vCPUs (Intel Xeon).", "melt and quench of the insulator on the channel with PET-MAD, 10 runs (290 atoms): 776 to 1,703 s each on 16 vCPUs (AMD EPYC, Intel Xeon).", "r²SCAN relaxation of the stack in our DFT code, 10 runs (386 atoms): 188 to 549 s each on 16 vCPUs (Intel Xeon)."]}